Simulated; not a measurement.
{"property": "capture of carriers at a defect's level", "host": "polar orthorhombic HfO₂", "formula": "HfO2", "space_group": "Pca2_1", "defect": "N on a site of O", "symbol": "N_O", "level": "(0/-1)", "lies_on": "site 2 of O's 2 kinds (4 Hf at a mean 2.18 Å in the crystal)", "method": "Every value is calculated by DFT, and not measured, in our plane-wave PAW DFT code. Each is under its method's name: the screened hybrid HSE06; DD-r²SCAN, which is r²SCAN with a share of 1/ε∞ = 0.212 of unscreened exact exchange; the middle-range hybrid HISS; or plain r²SCAN, whose gap is too narrow. The cell has 144 sites, on r²SCAN's lattice, with one mean-value k-point and smooth cutoffs centred on 510 eV (HSE06 and HISS) and 540 eV (DD-r²SCAN and r²SCAN). Each charge's start came from a search of many sites, shapes and spins in r²SCAN and HSE06, on an earlier build. HSE06 relaxed those starts. To find two states that a downhill path joins, one charge's structure is then given the other charge and relaxed. Each method relaxed both states at those spins, and followed each along the line through the minima, with closed shells kept unpolarised. Lower electronic states were searched for at both minima's structures, and not at the other points. The points take a looser SCF tolerance than the default, which moved a test's energy by under 0.2 meV. Where the carrier leaves its orbital on the defect, the difference of the two curves is extended as a straight line. Levels have Kumagai and Oba's correction (Phys. Rev. B 89, 195205), and count from that method's own band edges. The ions beyond the cell are added, as a second vibration that a point charge displaces, to the relaxation energies, Huang–Rhys factors, light, barriers and cross-sections. Cross-sections follow Alkauskas, Yan and Van de Walle (Phys. Rev. B 90, 075202), on each method's anharmonic curves. All take HSE06's electron–phonon coupling with the bands within 26 meV of the edge, uncorrected for the cell's charge, and a point charge's Sommerfeld factor at HSE06's harmonic mean mass. That analysis is by our own code. There is no spin–orbit coupling, dispersion term, vibrational entropy or narrowing of the gap by vibrations.", "lab_check": {"result": "This kind missed most of the marks that were set before it was compared with measurements. Only its levels passed. The figures are HSE06's, mostly for Si, Ge and GaN, and no gate oxide or silicon nitride was checked.", "levels": "Passed in HSE06 and DD-r²SCAN, and missed in the other two. 55 of 57 were found, and missed by 0.13 eV on average (10% of the gap), and by up to 0.67. DD-r²SCAN's missed by 0.13, HISS's by 0.18 and r²SCAN's by 0.28. Differences within a host missed by 0.14 eV, which is 90% of their mean size, though those over 0.2 eV had the right sign in 93% of pairs. The only three in oxides (Ga₂O₃ and ZnO) were all about 0.4 eV too shallow (34 to 71% of their depth). HSE06's gaps of GaN and AlN are 8% too narrow, and the other hybrids' 5 to 16% too wide. Oxides' gaps may be further off.", "relaxation_energies": "Missed. 20 were too large by 0.17 eV on average (53% of the measured mean), as an offset and not a factor, and the other hybrids' were larger still. In GaN about 0.07 eV of that comes from how the measured ones are defined. Changes within a host were good to 28%, and those over 0.1 eV had the right sign in 96% of pairs. Ten phonon energies were 37% too low, largely as they leave out the ions beyond the cell.", "light": "Missed. All 16 energies were too low, by 0.45 eV on average (17%; DD-r²SCAN's missed by 12% and HISS's by 11%) and by up to 1.3 in ZnO, though changes over 0.2 eV within a host all had the right sign. Ten widths in GaN were within 11% on average, but their order was unreliable.", "cross_sections": "Missed badly. 30 of 44 got a value. The 16 that release under three times their relaxation energy were off by a median factor of 10, and by up to 10⁵. The other 14 were off by a median factor of about 6,000, and by up to 10¹⁰ or more, nearly all too low, as were all 7 at attractive centres.", "barriers": "Missed. The cross-sections' own had a value for only 11, which missed by 0.02 eV on average, or as much as their size. Of the 16 classical barriers on the curves, 8 were under 0.1 eV, and the rest were 0.12 to 2.3 eV. So a high barrier or a small cross-section here doesn't show that the real capture is slow."}, "known_error": "A random sample, of 69 levels of 25 defects, was repeated in HSE06 in a cell about twice as large, at one k-point. In gaps over 2 eV the levels moved by 0.3% of the gap on average, the relaxation energies by 1.5% of their mean and the barriers by 5% of theirs. In narrower gaps those were 1.3%, 7% and 27%, the last mostly in a few cases. Cross-sections typically moved under twofold, but at worst by over 10⁵ (in Ge). By the later, fuller set of those repeats, about one in nine distances between the minima, and one in seven Huang–Rhys factors, moved by 10% or more. Searching 26 crossings in all coordinates changed their barriers by about 20% of their mean, and lowered 5 by over 0.1 eV. In a small cell, VASP's HSE06 repeated 172 sums of the two relaxation energies to 0.3% of their mean in the wider gaps, and to 0.5% in the narrower. In one more it ended in another electronic state, and was 55% higher. A barrier that rests on an extended curve is rough. Searching 61 defects again, with three times the random moves, found a lower state at 7 of their 183 stable charges (4%).", "definitions": "Q is the mass-weighted distance along the straight line from the higher charge's minimum (x = 0) to the lower's (x = 1). A charge's relaxation energy is its energy at the other's structure above its own minimum. Its phonon energy is from the cell's curvature along Q about that minimum, and its Huang–Rhys factor counts the phonons in its relaxation. A barrier on the curves is the least classical energy at which the two states meet, with the carrier at its band's edge. Tunnelling or a crossing off the line can make a real activation energy far lower, and a repulsive centre's field adds to it. Marcus's is (released − λ)²/4λ, for the mean relaxation energy λ, where the two are within twofold. A capture is inverted if it releases more than the final charge's relaxation energy. Light's energies are vertical ones, between the level and that band's edge. They're given where they lie in the gap and both charges keep the carrier on the defect, and don't show that it glows. A width is at half height, for a Gaussian. It takes one vibration along the line for all those in the cell, and so is narrower than they would give wherever soft and stiff ones both take part. A cross-section is for direct capture by many phonons alone, into one final structure, and is the coefficient over √(3kT/m), with the density-of-states mass. It leaves out capture through excited or hydrogen-like states, other vibrations, Auger capture and light, so a real one can be far larger. The carrier is taken to be in its band, though many oxides trap holes by themselves. A host's atom between the sites, with an empty site beside it, has sometimes just swung aside by about 1 Å, with its bonds whole. A small v is a vacancy.", "notes_with_values_in_HSE06_unless_they_name_another_method": ["Some of these results are doubtful; see the notes after them."], "band_gap_eV": {"HSE06": 6.09, "DD-r²SCAN": 6.88, "HISS": 6.97, "r²SCAN": 4.94}, "level_above_valence_band_eV": {"HSE06": 1.59, "DD-r²SCAN": 2.07, "HISS": 2.22, "r²SCAN": 0.92}, "distance_between_the_minima_u½Å": {"HSE06": 3.33, "DD-r²SCAN": 3.33, "HISS": 3.34, "r²SCAN": 3.19}, "longest_move_of_an_atom_Å": {"HSE06": 0.13, "DD-r²SCAN": 0.13, "HISS": 0.13, "r²SCAN": 0.12}, "part_of_each_relaxation_energy_from_ions_beyond_the_cell_eV": 0.29, "states": [{"charge": 0, "net_spin_μB": 1, "structure_in_HSE06": "One N lies on a 4-fold site of O, with 4 Hf at 2.13 to 2.30 Å and 5 O at 2.47 to 2.71 Å.", "relaxation_energy_eV": {"HSE06": 1.15, "DD-r²SCAN": 1.22, "HISS": 1.3, "r²SCAN": 0.95}, "phonon_energy_meV": {"HSE06": 26, "DD-r²SCAN": 27, "HISS": 28, "r²SCAN": 25}, "Huang_Rhys_factor": {"HSE06": 37.0, "DD-r²SCAN": 38.0, "HISS": 40.0, "r²SCAN": 30.0}}, {"charge": -1, "net_spin_μB": 0, "structure_in_HSE06": "One N lies on a 4-fold site of O, with 4 Hf at 2.07 to 2.16 Å and 4 O at 2.56 to 2.69 Å.", "relaxation_energy_eV": {"HSE06": 1.3, "DD-r²SCAN": 1.34, "HISS": 1.4, "r²SCAN": 1.18}, "phonon_energy_meV": {"HSE06": 28, "DD-r²SCAN": 29, "HISS": 30, "r²SCAN": 28}, "Huang_Rhys_factor": {"HSE06": 39.0, "DD-r²SCAN": 40.0, "HISS": 41.0, "r²SCAN": 36.0}}], "electron_capture": {"reaction": "N_O(0) + e⁻ → N_O(-1)", "centre": "neutral", "energy_released_eV": {"HSE06": 4.49, "DD-r²SCAN": 4.81, "HISS": 4.75, "r²SCAN": 4.02}, "Marcus's_barrier_eV": {"HSE06": 2.19, "DD-r²SCAN": 2.43, "HISS": 2.13, "r²SCAN": 2.05}, "emitted_light_eV": {"HSE06": 3.2, "DD-r²SCAN": 3.47, "HISS": 3.34, "r²SCAN": 2.83}, "its_width_at_0_K_eV": {"HSE06": 0.53, "DD-r²SCAN": 0.54, "HISS": 0.55, "r²SCAN": 0.52}, "absorbed_light_that_frees_the_carrier_eV": {"HSE06": 5.64, "DD-r²SCAN": 6.03, "HISS": 6.05}, "doubts_on_the_cross_section": "In HSE06 the capture releases over three times its relaxation energy, where one vibration gives far too little, and other routes usually take over.", "direct_multiphonon_cross_section_at_300_K_cm²": {"HSE06": "under 1e-24", "DD-r²SCAN": "under 1e-24", "HISS": "under 1e-24", "r²SCAN": "under 1e-24"}, "in_HSE06": {"coupling_eV_per_u½Å": 0.0064, "coupling_taken_at": "N_O(-1)", "Sommerfeld_factor_at_300_K": 1.0}}, "hole_capture": {"reaction": "N_O(-1) + h⁺ → N_O(0)", "centre": "attractive", "energy_released_eV": {"HSE06": 1.59, "DD-r²SCAN": 2.07, "HISS": 2.22, "r²SCAN": 0.92}, "barrier_rests_on_an_extended_curve_in": "HSE06, DD-r²SCAN and HISS", "barrier_on_the_curves_eV": {"HSE06": 0.06, "r²SCAN": 0.0}, "Marcus's_barrier_eV": {"HSE06": 0.03, "DD-r²SCAN": 0.12, "HISS": 0.14, "r²SCAN": 0.0}, "emitted_light_eV": {"HSE06": 0.45, "DD-r²SCAN": 0.85, "HISS": 0.92}, "its_width_at_0_K_eV": {"DD-r²SCAN": 0.49, "HISS": 0.52}, "absorbed_light_that_frees_the_carrier_eV": {"HSE06": 2.89, "DD-r²SCAN": 3.41, "HISS": 3.63, "r²SCAN": 2.1}, "doubts_on_the_cross_section": "With the coupling at N_O(-1) instead, HSE06 gives 1.1e-15 cm². A value over 1.2e-14 cm² passes what s-wave scattering allows at 300 K, so it only shows that the capture is very fast.", "direct_multiphonon_cross_section_at_300_K_cm²": {"HSE06": 2.7e-14, "DD-r²SCAN": 1.1e-15, "HISS": 8.4e-16, "r²SCAN": 1.1e-13}, "its_range_among_the_hybrids_in_decades": 1.5, "in_HSE06": {"coupling_eV_per_u½Å": 0.015, "coupling_taken_at": "N_O(0)", "Sommerfeld_factor_at_300_K": 10.0, "coefficient_at_300_K_cm³_per_s": 1.7e-07, "cross_section_cm²": {"150 K": 3.7e-14, "450 K": 2.3e-14}, "its_activation_energy_near_300_K_eV": -0.01}}, "agreement_between_methods": {"the_level_lies": {"in the gap's lower half": "HSE06, DD-r²SCAN, HISS and r²SCAN"}, "the_lower_barrier_on_the_curves_is": {"the hole's": "HSE06, DD-r²SCAN, HISS and r²SCAN"}, "the_electron's_capture_is": {"inverted": "HSE06, DD-r²SCAN, HISS and r²SCAN"}, "the_hole's_capture_is": {"inverted": "HSE06, DD-r²SCAN and HISS", "not inverted": "r²SCAN"}, "range_of_λ_among_the_hybrids_as_percent_of_its_mean": 10}, "atoms_in_HSE06": {"orbital_that_takes_the_carrier": "By Löwdin's projections at x = 0.5 and one k-point, which can make like atoms differ, it has 57% on N1 (mostly p), 6% on O1 (mostly p), 6% on O2 (mostly p) and 5% on Hf3 (mostly d), and 2% on the half of the atoms that is furthest from the defect.", "bonds_and_near_distances_that_change_most_Å_from_0_to_-1": ["Hf4–N1 2.302 → 2.154", "Hf3–N1 2.224 → 2.098", "Hf4–O8 2.013 → 2.103", "Hf1–O7 2.132 → 2.217", "Hf5–O1 2.266 → 2.198", "Hf2–N1 2.223 → 2.162"], "columns": "atom | place at x = 0, in Å from the defect's middle | move to x = 1, in Å | moments at x = 0 and 1, in μB | Bader charges likewise", "nearest_atoms": ["N1 | 0.00 0.00 0.00 | 0.01 0.09 0.00 | 0.63 0.00 | -1.35 -1.77", "Hf1 | -1.44 -0.91 -1.27 | 0.07 0.06 0.03 | 0.01 0.00 | 2.74 2.73", "Hf2 | 1.60 -0.91 1.24 | -0.08 0.06 -0.01 | 0.02 0.00 | 2.75 2.73", "Hf3 | -1.09 1.48 1.25 | 0.05 -0.06 -0.01 | 0.04 0.00 | 2.75 2.72", "Hf4 | 1.25 1.50 -1.22 | -0.06 -0.09 -0.01 | 0.04 0.00 | 2.76 2.74", "O1 | 0.18 0.10 -2.46 | -0.01 0.00 -0.13 | 0.08 0.00 | -1.36 -1.40", "O2 | 0.15 0.08 2.46 | 0.02 0.01 0.11 | 0.07 0.00 | -1.37 -1.39", "O3 | 0.68 2.48 0.55 | 0.00 0.03 -0.01 | 0.00 0.00 | -1.38 -1.38", "O4 | 2.65 0.49 -0.01 | 0.01 0.02 0.00 | 0.01 0.00 | -1.40 -1.40", "O5 | -2.67 0.47 0.00 | -0.01 -0.01 0.00 | 0.00 0.00 | -1.40 -1.39", "O6 | -1.95 -1.89 0.55 | -0.01 -0.01 0.00 | 0.02 0.00 | -1.38 -1.39", "Hf5 | -1.07 1.47 -3.77 | 0.00 -0.01 -0.04 | 0.00 0.00 | 2.78 2.78", "O7 | -3.19 -1.90 -1.99 | 0.02 0.01 0.00 | 0.00 0.00 | -1.38 -1.39"]}, "curves_in_HSE06": {"columns": "x | Q in u½Å | the cell's energy in eV above its own minimum, of N_O(0) | of N_O(-1). Brackets mark a point that the curve leaves out, as one charge's electrons are changing their state there or before it, and a dash one that wasn't obtained.", "points": ["-1.71 | -5.70 | 2.598 | 6.715", "-1.25 | -4.17 | 1.399 | 4.768", "-0.82 | -2.73 | 0.599 | 3.184", "-0.40 | -1.32 | 0.141 | 1.919", "0.00 | 0.00 | 0.000 | 1.004", "0.25 | 0.83 | 0.056 | 0.573", "0.50 | 1.66 | 0.221 | 0.258", "0.75 | 2.49 | 0.492 | 0.066", "1.00 | 3.33 | 0.854 | 0.000", "1.37 | 4.55 | (1.463) | 0.146", "1.74 | 5.79 | – | 0.608", "2.12 | 7.04 | – | 1.409", "2.50 | 8.32 | – | 2.610"]}, "host_crystal": {"primitive_cell_Å": ["0.0000 5.0301 0.0000", "0.0000 0.0000 5.0588", "5.2461 0.0000 0.0000"], "supercell_matrix": [[-2, 1, -1], [1, -2, -1], [-1, -2, 1]], "nearest_image_Å": 12.4, "means_over_directions_in_r²SCAN": {"optical_permittivity": 4.71, "static_permittivity": 21.6, "mean_longitudinal_optical_phonon_meV": 81}, "masses_of_one_band_and_valley_in_HSE06": {"electron": {"density_of_states": 1.9, "harmonic_mean": 1.8}, "hole": {"density_of_states": 3.5, "harmonic_mean": 1.9}}}, "notes_on_the_results": {"notes_with_values_in_HSE06_unless_they_name_another_method": ["This N_O(0) lies 0.34 eV above the lowest that was found at that charge, which lies on site 1 of O's 2 kinds (3 Hf at a mean 2.10 Å in the crystal). The level between the two charges' lowest states, which needs a change of site, is at 1.93 eV from the valence band's edge."]}, "run_times": ["HSE06 relaxation and search for lower electronic states in our DFT code, 4 runs (144 atoms): 30 to 38 s each on one H100.", "HSE06 in our DFT code: both charges' relaxations, the points of both curves, and the searches for lower electronic states (144 atoms): 249 s on one H100.", "HSE06 relaxation of the perfect supercell, and band edges in the primitive cell, in our DFT code (144 atoms): 20 s on one H200.", "HSE06 electron–phonon couplings with the band edges in our DFT code (144 atoms): 191 s on one H100.", "DD-r²SCAN in our DFT code: both charges' relaxations, the points of both curves, and the searches for lower electronic states (144 atoms): 288 s on one H100.", "DD-r²SCAN relaxation of the perfect supercell, and band edges in the primitive cell, in our DFT code (144 atoms): 23 s on one H200.", "HISS in our DFT code: both charges' relaxations, the points of both curves, and the searches for lower electronic states (144 atoms): 339 s on one H100.", "HISS relaxation of the perfect supercell, and band edges in the primitive cell, in our DFT code (144 atoms): 46 s on one H200.", "r²SCAN in our DFT code: both charges' relaxations, the points of both curves, and the searches for lower electronic states (144 atoms): 1,046 s on 32 vCPUs (AMD EPYC 9755).", "r²SCAN relaxation of the perfect supercell, and band edges in the primitive cell, in our DFT code (144 atoms): 34 s on 32 vCPUs (AMD EPYC)."]}